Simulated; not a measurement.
{"step": "Mo(PhMe)2* → Mo(PhMe)* + PhMe*", "covered_by": "H*, 16 in the cell, or 9.1 a nm²", "abbreviations": {"PhMe": "toluene, C7H8"}, "face": "Mo(110)", "about": "Part of a network of reactions for the thermal atomic layer deposition of Mo on itself. The slab was cut from the crystal at rev-vdW-DF2's lattice (a = 3.149 Å), and is 6.7 Å thick, with its lowest 50% of atoms held. In rev-vdW-DF2's tests of this slab with Cl, CO and an adatom, a finer k-mesh than the energies' moved an energy of adsorption by up to 0.03 eV (1.5%), a wider cell (where the site was the same) by 0.02 eV (0.8%), and more held layers by 0.02 eV (0.9%), where the percentages are of those energies' mean size. ", "method": "Plane-wave PAW DFT in our DFT code. rev-vdW-DF2 made the structures and vibrations, from starts that learned potentials proposed, and r²SCAN+rVV10, optB88-vdW and RPBE are single points on those structures. optB88-vdW is close kin to rev-vdW-DF2, so their agreement shows little. RPBE has no dispersion, so it binds large fragments too weakly, to the slab and to each other. A star marks what is adsorbed. Energies are electronic, with no zero-point energy unless they say so. PET-MAD ran with D3 dispersion. The slab is Mo100, with its lowest 50 atoms held, in a cell of 1.75 nm² by 27.5 Å, with a dipole correction. Its k-mesh is 2×2 shifted for structures and 3×3 for energies, which are extrapolated from a Gaussian smearing of 0.2 eV. Each energy had a search for lower electronic states. rev-vdW-DF2's also tested for a magnet, and the other methods have spin only where it found one. In a bond or a structure the slab's atoms are marked (s) and the layer's (l), and z is from the slab's highest atom under the layer alone. Atoms count as bonded within 1.22 times the sum of their covalent radii plus 0.1 Å, and hollows of different stacking aren't told apart. Wavenumbers are with the slab held still, so by the reduced mass the stretch of a bond to one of its atoms is too low, by up to about half where that atom is much the lighter. The layer is held still too, so the stretch of a heavy atom's bond to one of its light atoms can be several times too low. The layer's copies are spectators, and whatever the equation names is added to them. Every structure has that same count, which stay whole on the slab but are arranged anew, and its energy is taken against the layer alone, as its own search arranged it, which needn't be the lowest way. What is added can squeeze the spectators into the rest of a small cell, which can cost more than on a wide face at this coverage. Only a metal atom that is added, bare or in a complex, may bond to spectators, and not if one of its ligands is their like. Any other bond to one counts as another species, and so as another step. Whether such a layer would form, or last at a process's temperature, isn't tested here. Each reactant and product is at its lowest found, in a cell of its own with the whole layer. But Mo(PhMe)2* was sought by landing the free molecule, so a lower form may lie behind a barrier. A path may pass through such a form, and the values still count from the given one.", "the_layer_alone_in_rev-vdW-DF2": {"copies_by_their_bonds": {"H to 3 Mo": 16}}, "search": "The learned potential PET-MAD began 64 scans, and refined the lowest. DFT tried 4 of its lowest paths, and a lower one may exist. Moves between sites, of the spectators too, are taken to be faster than the step.", "known_errors": ["Against 15 barriers of small molecules on Ru, Rh, Ir and NiAl, derived from measurements (three are those of functionals that match molecular beams, one of them RPBE), the mean absolute error was 0.41 eV (46% of the mean size) in rev-vdW-DF2, 0.50 (55%) in r²SCAN+rVV10, 0.35 (39%) in optB88-vdW and 0.16 (18%) in RPBE. On average rev-vdW-DF2 put the 7 from the gas 0.56 eV (77%) too low, the 5 splittings on the surface 0.29 eV (31%) too low and the 3 recombinations 0.28 eV (22%) too high. In rev-vdW-DF2, 29 differences between them of over 0.2 eV (0.87 on average) were 58% off, and 86% had the right sign. So rev-vdW-DF2 missed our pass mark (0.2 eV and 25%, with differences under 50% off and 85% right in sign). RPBE met it. Trends between faces are barely tested. No measured case had a halogen, a precursor or a large ligand, or was on Mo or a silicide.", "In all 26 whole reactions that were checked against tabulated enthalpies (of metal halides, carbonyls and RuO₄), all four methods put the way from the gaseous precursor to the film too far uphill, by a mean 1.6 to 1.9 eV a molecule (47% to 57% of the mean size). Their spread doesn't show this error, and how it's shared among the steps is unknown.", "That check is of clean faces. Among spectators only two values were checked, water's binding among O on Ru and CO's barrier to burning among O on Rh (with 0.44 of a layer, against the measured 0.5), and the mean absolute error was 0.18 eV (20% of the mean size) in rev-vdW-DF2, 0.33 (37%) in r²SCAN+rVV10, 0.18 (21%) in optB88-vdW and 0.27 (30%) in RPBE. These are too few for a pass.", "A lower arrangement may exist. A fragment that is no step's reactant has seldom had such a start.", "It found one for 1 of the 2 that had none.", "In 14 random cases with no spin in the narrower cells, VASP's r²SCAN+rVV10 gave the saddles' heights over their two ends within 0.008 eV of this program's on average (1.0% of their mean size), and 0.04 eV at worst."], "outcome": "On the lowest proposed path DFT couldn't converge this step's saddle, so the barrier is only an estimate, which may be too high or too low. The top is no stationary point: DFT relaxed it with its reacting coordinates held where PET-MAD's path was highest, and with springs on any other bond within the adsorbate that was about to part. Its distances from the slab were held too, as a first relaxation slid away from that point or was otherwise unsound. ", "in_rev-vdW-DF2": {"apart": {"Mo(PhMe)2*": "C to 1 Mo (×3); C to 3 Mo"}, "at_the_top": {"bonds_to_the_slab_Å": {"C6–Mo(s)": [2.14], "C7–Mo(s)": [2.44, 2.47], "C9–Mo(s)": [2.18], "C11–Mo(s)": [2.44, 2.45, 2.56], "C13–Mo(s)": [2.22], "C15–Mo(s)": [2.39, 2.45]}, "own_bonds_Å": {"C2–C6": 1.51, "C6–C7": 1.48, "C7–C9": 1.46, "Mo1–C11": 2.5, "C9–C11": 1.49, "Mo1–C13": 2.11, "C11–C13": 1.52, "C6–C15": 1.49, "C13–C15": 1.5, "Mo1–C21": 2.22, "C17–C21": 1.5, "Mo1–C22": 2.22, "C21–C22": 1.43, "Mo1–C24": 2.18, "C22–C24": 1.43, "Mo1–C26": 2.22, "C24–C26": 1.44, "Mo1–C28": 2.31, "C26–C28": 1.42, "Mo1–C30": 2.25, "C21–C30": 1.44, "C28–C30": 1.42}, "bader_charge_e": -0.96, "bader_charges_e": {"Mo1": 1.11, "C2": 0.04, "C6": -0.18, "C7": -0.24, "C9": -0.3, "C11": -0.38, "C13": -0.41, "C15": -0.31, "C17": 0.04, "C21": -0.11, "C22": -0.12, "C24": -0.14, "C26": -0.14, "C28": -0.12, "C30": -0.16}, "work_function_eV": {"the_layer_alone": 4.84, "with_it": 3.96}, "moment_of_the_cell_μB": 0.75, "wavenumbers_cm-1": "16i 29 48 57 72 88 118 137 162 176 187 195 240 278 289 302 333 336 356 367 390 417 438 466 470 512 524 572 575 598 615 648 686 719 755 766 774 794 813 823 836 839 869 874 911 953 966 969 977 979 1008 1014 1027 1041 1055 1111 1119 1120 1158 1191 1203 1230 1257 1272 1293 1343 1359 1361 1366 1385 1414 1414 1423 1427 1434 1449 1483 2700 2780 2850 2903 2929 2953 2984 2990 2997 3011 3046 3051 3077 3080 3093 3104", "to_the_nearest_spectators_Å": ["H12–H(l) 2.13", "H12–H(l) 2.31", "H16–H(l) 2.40"]}}, "notes": ["The clean face's top is no saddle.", "In RPBE the reactant lies above the free molecule at this structure, so barriers and rates from that state mean little there."], "doubts": ["The barrier to getting through the layer from the gas has no estimate here, and may be what limits this step."], "run_times": ["a search for a fragment's layers with the learned potential PET-MAD (142 atoms): 2,122 s on 16 vCPUs (AMD EPYC).", "anneals by molecular dynamics, and relaxations with a learned potential, and not DFT (116 atoms): 119 s on one shared H100.", "relaxations with a learned potential, and not DFT (116 atoms): 2 s on one shared H100.", "rev-vdW-DF2 relaxation of a slab in our DFT code, 4 runs (116 atoms): 77 to 88 s each on 16 vCPUs (AMD EPYC).", "rev-vdW-DF2 single point on a slab in our DFT code, with a search for lower electronic states, 2 runs (116 atoms): 53 to 385 s each on 16 vCPUs (AMD EPYC).", "a search for a fragment's poses with the learned potential PET-MAD (131 atoms): 1,387 s on 16 vCPUs (AMD EPYC).", "a search for a step's saddles with the learned potential PET-MAD, 2 runs (131 to 147 atoms): 5,772 to 6,162 s each on 16 vCPUs (Intel Xeon).", "a search for a fragment's poses among spectators with the learned potential PET-MAD (147 atoms): 568 s on 16 vCPUs (Intel Xeon).", "rev-vdW-DF2 search for a saddle and its ends in our DFT code, with the learned potential PET-MAD choosing the steps (147 atoms): 19,717 s on 16 vCPUs (AMD EPYC).", "a run of our DFT code that needed more memory (116 atoms): 600 s on 16 vCPUs (AMD EPYC).", "rev-vdW-DF2 single point on a slab in our DFT code, with a search for lower electronic states, 2 runs (116 to 147 atoms): 285 to 515 s each on 32 vCPUs (AMD EPYC, Intel Xeon).", "r²SCAN+rVV10 single point on a slab in our DFT code, with a search for lower electronic states (116 atoms): 352 s on 16 vCPUs (AMD EPYC).", "optB88-vdW single point on a slab in our DFT code, with a search for lower electronic states (116 atoms): 93 s on 16 vCPUs (AMD EPYC).", "RPBE single point on a slab in our DFT code, with a search for lower electronic states (116 atoms): 80 s on 16 vCPUs (AMD EPYC).", "rev-vdW-DF2 relaxation of a held top in our DFT code, with the learned potential PET-MAD choosing the steps (147 atoms): 641 s on 16 vCPUs (Intel Xeon).", "r²SCAN+rVV10 single point on a slab in our DFT code, with a search for lower electronic states (147 atoms): 556 s on 32 vCPUs (AMD EPYC).", "optB88-vdW single point on a slab in our DFT code, with a search for lower electronic states (147 atoms): 410 s on 32 vCPUs (Intel Xeon).", "RPBE single point on a slab in our DFT code, with a search for lower electronic states (147 atoms): 245 s on 32 vCPUs (AMD EPYC).", "rev-vdW-DF2 force constants of an adsorbate by finite differences in our DFT code, 6 runs (147 atoms): 2,370 to 4,729 s each on 16 vCPUs (AMD EPYC, Intel Xeon)."]}